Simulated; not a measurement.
{"material": "amorphous SiO₂/largely crystalline HfO₂ with an oxide layer of 75% Dy and 25% B", "family": "dipole layers between amorphous silica and largely crystalline hafnia", "design": {"dopant": "Dy", "codopant": "B", "share": 25}, "added_cations_1e14_per_cm2": {"B": 1.81, "Dy": 5.44}, "method": "Learned potentials made this structure. NEP89 quenched the two films, and PET-MAD relaxed them, and then, with every mass set to 25 u, melted the middle of the stack at 5000 K, held it at 3200 K for 4.5 ps, cooled it to 1400 K in 9 ps and then to 100 K, and relaxed it. r²SCAN in our DFT code at 500 eV (PAW, Γ point, dipole correction) then relaxed it for up to 12 steps, towards 0.12 eV/Å. Atoms tagged 0 stayed where the potentials put them, and those tagged 2 moved as one body. The undoped stacks' and crystalline oxides' values were calculated beforehand in our DFT code, with the same PAW files. A threshold shift is the vacuum step of a blank, which is the same stack with a layer of HfO₂, less this stack's. The learned potential is poor for open 4f shells, so it melted Y in place of Dy, and only the DFT relaxation tells the two apart. There Dy is trivalent, with its 4f electrons held in the core, so their levels are left out of the gap.", "check_against_measurements": "This method missed its check: for six elements, differences between mean shifts were 0.32 V off, where 0.25 was allowed and predicting no change gives 0.44. That supports a large change's direction, and not its size. The other quantities are unchecked. No measured shift was compared for B. Measured with Dy alone, in other stacks: about −0.25 V from a 1 nm cap, of which an unknown share reached the interface (Van Elshocht et al., Journal of Vacuum Science and Technology B 27, 209, 2009).", "limits": "There is no silicon channel, gate metal or fixed charge, and the layer was put at the interface by hand. The potentials have no explicit long-range electrostatics. PET-MAD's energies favour large dipoles more than r²SCAN's do, so it probably exaggerates differences between layers. The slab's free faces can set its gap. The melt's height is fixed by an assumed volume for each oxide, which the added thickness mostly repeats.", "note": "This is one small glass. Its step scatters from glass to glass by 0.6 to 1.2 V, depending on the layer, so only the mean of many is a prediction. A state's shares are as our DFT code divides it among the atoms, and another division would give other shares.", "caution": "Some of these results are doubtful; see the notes after them.", "zero_of_the_shifts": "The blank only adds HfO₂ to HfO₂, which should shift nothing, yet its vacuum step lies 0.26 ± 0.05 V from that of the stack with no layer, for an unknown cause. So the zero of these shifts is unsure by about that much, and those from the blank were mostly more negative than the measured ones. This layer's mean shift is negative from the blank and positive from the stack with no layer, so the calculation doesn't show which way it moves a threshold.", "threshold_shift_of_all_cells_V": {"mean": -0.259, "standard_error": 0.069, "cells": 128, "mean_from_the_stack_with_no_layer": 0.006}, "r2SCAN": {"vacuum_step_hafnia_less_silica_eV": -2.133, "slab_gap_eV": 3.665, "highest_filled_state_shares": {"Si": 0.01, "O": 0.95, "Hf": 0.01, "Dy": 0.03, "B": 0.0}, "lowest_empty_state_shares": {"Si": 0.0, "O": 0.38, "Hf": 0.62, "Dy": 0.0, "B": 0.0}, "threshold_shift_V": 0.625, "largest_force_left_eV_per_angstrom": 0.376, "dopants": {"B": {"effective_coordination_number": 2.96, "oxygen_bond_angstrom": 1.375, "share_of_its_oxygens_on_Si": 0.0, "share_of_its_oxygens_on_Hf": 0.5}, "Dy": {"effective_coordination_number": 5.29, "oxygen_bond_angstrom": 2.258, "share_of_its_oxygens_on_Si": 0.42, "share_of_its_oxygens_on_Hf": 0.62}}, "Si_O_Si_bridges": 42, "oxygens_on_one_Si": 12, "O_O_bonds": 0}, "structure_from_the_learned_potentials": {"cell_angstrom": [10.5, 10.5, 29.0], "elements": "Si O O O O O O Si O Si O O Si O Si Si O O O O O O O Si O Si Si Si O Si O O Si O Si O O O Si Si O O O O O O Si Si O O O O O O Si Si O O O O O Si Si O O O O Si O Si O Si O Hf Hf O Hf Hf Hf O O Hf Hf O O Hf Hf O Hf O O O O O O O Hf O Hf Hf O O O Hf O O O O O O Hf O O Hf O O O Hf O O O Hf O O O Hf O Hf O O O O O O O Hf Hf O Hf Hf O O O O O O Dy O O O O B Dy O O B Dy O Dy O Dy Dy O O", "tags": "00010101010100010110011010101001110000010110100111100011001011001011111012222121222122121121212221111221221122111111122222211221112121211221211111111111111111111111", "positions_angstrom": [[4.192, 7.309, 6.227], [10.113, 2.678, 6.903], [5.676, 0.878, 5.105], [4.256, 4.844, 12.18], [7.445, 2.252, 6.61], [4.199, 7.575, 12.131], [2.158, 2.069, 6.382], [5.351, 8.629, 11.539], [2.629, 6.923, 5.999], [8.964, 5.078, 11.155], [1.363, 6.406, 8.328], [2.31, 6.212, 10.852], [7.486, 5.762, 8.561], [6.693, 7.176, 8.448], [5.198, 10.013, 5.924], [8.52, 0.302, 9.778], [8.448, 8.192, 6.36], [9.244, 8.405, 12.158], [7.482, 7.975, 14.106], [10.499, 6.681, 5.96], [5.989, 3.708, 5.237], [3.533, 3.088, 10.373], [0.573, 8.097, 10.187], [3.377, 1.341, 7.177], [9.898, 9.194, 18.217], [1.363, 6.176, 6.7], [9.618, 8.53, 16.791], [5.959, 2.256, 5.987], [5.38, 10.124, 12.194], [1.162, 3.162, 7.063], [6.44, 9.789, 6.945], [9.288, 3.61, 11.761], [1.014, 6.565, 9.906], [9.839, 10.384, 10.629], [8.837, 1.728, 7.208], [5.156, 6.067, 5.868], [8.263, 9.516, 8.763], [6.666, 4.734, 7.607], [5.213, 7.354, 9.065], [9.884, 3.193, 13.252], [4.788, 8.552, 5.321], [5.486, 2.39, 11.918], [4.787, 6.099, 9.976], [4.737, 2.256, 7.087], [7.332, 0.666, 10.852], [1.644, 3.34, 8.619], [6.424, 5.077, 6.013], [6.337, 1.003, 12.092], [7.014, 1.218, 13.554], [1.453, 1.646, 10.836], [0.59, 4.177, 13.755], [8.926, 6.031, 7.878], [8.643, 1.626, 8.815], [3.774, 10.405, 6.593], [4.068, 3.222, 11.887], [7.987, 7.535, 12.65], [4.245, 7.67, 7.825], [7.83, 5.786, 5.513], [5.071, 8.715, 9.953], [1.404, 4.589, 6.377], [1.133, 9.337, 12.455], [10.469, 9.06, 11.344], [8.938, 6.659, 6.367], [8.978, 0.225, 6.595], [10.301, 1.663, 13.424], [2.813, 1.052, 8.674], [10.308, 5.637, 10.455], [2.304, 2.262, 9.665], [7.774, 5.134, 10.029], [3.854, 6.163, 11.311], [6.763, 7.863, 11.633], [8.029, 9.513, 7.153], [5.158, 6.983, 16.554], [9.49, 1.496, 23.468], [4.242, 9.33, 22.367], [0.743, 7.891, 23.892], [5.991, 1.495, 23.469], [0.83, 3.256, 18.01], [9.49, 6.746, 23.467], [4.262, 9.696, 20.177], [2.492, 8.213, 22.075], [7.74, 9.333, 22.371], [2.492, 6.742, 23.464], [4.184, 4.378, 20.328], [0.738, 5.45, 23.834], [0.741, 4.079, 22.366], [9.518, 5.455, 19.652], [7.736, 5.452, 23.841], [2.502, 0.214, 19.848], [0.766, 9.872, 20.353], [7.742, 2.645, 23.894], [0.001, 1.364, 18.308], [5.991, 2.965, 22.079], [0.194, 6.756, 14.328], [7.742, 7.894, 23.895], [4.24, 7.891, 23.893], [7.74, 4.082, 22.369], [2.437, 9.5, 18.288], [7.233, 6.947, 16.851], [6.178, 0.034, 19.662], [7.811, 9.444, 20.261], [2.491, 2.963, 22.074], [4.239, 2.642, 23.893], [4.12, 8.41, 18.101], [7.736, 0.203, 23.843], [9.479, 0.243, 21.884], [5.871, 9.263, 18.142], [8.412, 5.969, 12.43], [0.744, 2.641, 23.892], [2.487, 0.238, 21.882], [2.439, 5.504, 19.716], [5.781, 4.158, 18.16], [4.116, 6.775, 19.278], [4.057, 2.657, 17.585], [0.588, 4.604, 16.446], [2.693, 4.346, 18.113], [8.025, 8.89, 16.504], [0.742, 9.329, 22.366], [9.49, 8.217, 22.079], [5.986, 0.242, 21.883], [0.738, 0.2, 23.836], [4.241, 4.08, 22.366], [2.488, 5.488, 21.882], [7.317, 2.17, 16.559], [3.093, 7.973, 16.334], [5.991, 6.743, 23.468], [5.985, 5.492, 21.881], [5.846, 5.392, 19.724], [2.53, 1.905, 18.895], [0.677, 6.502, 19.383], [4.242, 0.2, 23.838], [7.461, 6.456, 18.77], [5.992, 8.216, 22.08], [1.878, 2.438, 16.426], [9.479, 5.492, 21.882], [7.423, 2.907, 18.368], [9.493, 0.02, 19.617], [9.491, 2.967, 22.079], [2.491, 1.493, 23.466], [9.749, 5.34, 15.241], [4.241, 5.449, 23.837], [7.592, 4.306, 20.234], [5.474, 1.701, 18.76], [0.725, 4.119, 20.122], [9.294, 3.977, 18.301], [8.743, 3.688, 14.312], [1.723, 8.118, 14.381], [2.587, 10.405, 14.783], [4.518, 3.356, 15.762], [9.418, 6.9, 16.797], [7.582, 5.333, 15.814], [3.83, 0.042, 15.462], [1.677, 0.98, 12.806], [3.802, 0.707, 16.672], [3.134, 2.705, 13.105], [3.92, 6.955, 15.864], [2.465, 4.078, 14.97], [7.898, 1.328, 19.476], [6.986, 9.973, 14.898], [4.931, 9.912, 15.032], [6.664, 3.355, 14.977], [1.443, 0.306, 16.78], [0.22, 9.163, 15.776], [3.401, 6.16, 14.913]]}, "structure_after_r2SCAN": {"cell_angstrom": [10.5, 10.5, 29.0], "elements": "Si O O O O O O Si O Si O O Si O Si Si O O O O O O O Si O Si Si Si O Si O O Si O Si O O O Si Si O O O O O O Si Si O O O O O O Si Si O O O O O Si Si O O O O Si O Si O Si O Hf Hf O Hf Hf Hf O O Hf Hf O O Hf Hf O Hf O O O O O O O Hf O Hf Hf O O O Hf O O O O O O Hf O O Hf O O O Hf O O O Hf O O O Hf O Hf O O O O O O O Hf Hf O Hf Hf O O O O O O Dy O O O O B Dy O O B Dy O Dy O Dy Dy O O", "tags": "00010101010100010110011010101001110000010110100111100011001011001011111012222121222122121121212221111221221122111111122222211221112121211221211111111111111111111111", "positions_angstrom": [[4.192, 7.309, 6.227], [10.113, 2.678, 6.903], [5.676, 0.878, 5.105], [4.204, 4.804, 12.103], [7.445, 2.252, 6.61], [4.114, 7.588, 12.112], [2.158, 2.069, 6.382], [5.294, 8.673, 11.574], [2.629, 6.923, 5.999], [8.931, 5.045, 11.126], [1.363, 6.406, 8.328], [2.258, 6.23, 10.856], [7.486, 5.762, 8.561], [6.693, 7.176, 8.448], [5.198, 10.013, 5.924], [8.535, 0.297, 9.762], [8.448, 8.192, 6.36], [9.23, 8.461, 12.175], [7.643, 7.852, 14.241], [10.499, 6.681, 5.96], [5.989, 3.708, 5.237], [3.654, 3.033, 10.248], [0.404, 8.006, 10.119], [3.377, 1.341, 7.177], [10.493, 8.961, 17.74], [1.363, 6.176, 6.7], [9.935, 8.389, 16.348], [5.959, 2.256, 5.987], [5.233, 10.23, 12.05], [1.162, 3.162, 7.063], [6.44, 9.789, 6.945], [9.108, 3.524, 11.655], [0.955, 6.511, 9.888], [9.877, 10.38, 10.558], [8.837, 1.728, 7.208], [5.156, 6.067, 5.868], [8.263, 9.516, 8.763], [6.666, 4.734, 7.607], [5.213, 7.354, 9.065], [9.907, 2.948, 13.0], [4.788, 8.552, 5.321], [5.656, 2.479, 11.858], [4.757, 6.101, 9.964], [4.737, 2.256, 7.087], [7.361, 0.609, 10.854], [1.644, 3.34, 8.619], [6.424, 5.077, 6.013], [6.334, 0.975, 12.045], [6.95, 1.151, 13.53], [1.416, 1.78, 10.814], [0.697, 3.89, 13.339], [8.926, 6.031, 7.878], [8.643, 1.626, 8.815], [3.774, 10.405, 6.593], [4.17, 3.18, 11.755], [8.018, 7.554, 12.705], [4.245, 7.67, 7.825], [7.83, 5.786, 5.513], [5.114, 8.687, 9.978], [1.404, 4.589, 6.377], [1.231, 9.298, 12.232], [10.444, 9.044, 11.276], [8.938, 6.659, 6.367], [8.978, 0.225, 6.595], [10.188, 1.393, 13.106], [2.813, 1.052, 8.674], [10.306, 5.51, 10.427], [2.331, 2.274, 9.639], [7.719, 5.178, 10.042], [3.809, 6.156, 11.277], [6.695, 7.949, 11.854], [8.029, 9.513, 7.153], [5.32, 6.836, 16.112], [9.802, 1.301, 22.93], [4.555, 9.135, 21.829], [1.056, 7.696, 23.354], [6.304, 1.3, 22.931], [1.058, 3.009, 17.383], [9.802, 6.551, 22.929], [4.592, 9.452, 19.661], [2.804, 8.018, 21.537], [8.052, 9.138, 21.832], [2.804, 6.547, 22.926], [4.457, 4.156, 19.775], [1.05, 5.255, 23.296], [1.054, 3.884, 21.828], [9.923, 5.186, 19.162], [8.049, 5.257, 23.303], [2.862, 0.083, 19.314], [1.119, 9.774, 19.83], [8.055, 2.45, 23.356], [0.162, 1.165, 17.797], [6.304, 2.77, 21.541], [0.532, 6.494, 13.873], [8.055, 7.699, 23.357], [4.553, 7.696, 23.355], [8.052, 3.887, 21.831], [2.819, 9.401, 17.776], [7.421, 6.923, 16.181], [6.478, -0.148, 19.16], [8.117, 9.222, 19.713], [2.804, 2.768, 21.536], [4.552, 2.446, 23.355], [4.426, 8.229, 17.59], [8.049, 0.008, 23.305], [9.792, 0.048, 21.346], [6.096, 9.301, 17.461], [8.444, 5.98, 12.414], [1.056, 2.446, 23.354], [2.799, 0.043, 21.344], [2.768, 5.286, 19.162], [6.092, 3.943, 17.68], [4.369, 6.591, 18.794], [4.404, 2.565, 17.194], [0.855, 4.55, 16.024], [2.938, 4.127, 17.537], [8.404, 8.951, 16.344], [1.054, 9.134, 21.828], [9.802, 8.022, 21.541], [6.299, 0.047, 21.345], [1.05, 0.005, 23.298], [4.554, 3.885, 21.828], [2.8, 5.293, 21.344], [7.319, 1.886, 16.171], [3.22, 7.749, 15.967], [6.304, 6.548, 22.93], [6.298, 5.296, 21.343], [6.151, 5.269, 19.175], [2.718, 1.724, 18.274], [1.003, 6.304, 18.891], [4.554, 0.005, 23.3], [7.435, 6.438, 18.188], [6.305, 8.021, 21.542], [1.751, 2.174, 15.734], [9.791, 5.297, 21.344], [7.733, 2.734, 17.934], [9.81, -0.219, 19.066], [9.803, 2.772, 21.541], [2.804, 1.298, 22.928], [9.96, 5.2, 14.825], [4.553, 5.254, 23.299], [7.923, 4.16, 19.692], [5.672, 1.544, 18.48], [0.99, 3.916, 19.604], [9.546, 3.77, 17.748], [8.939, 3.429, 14.213], [2.008, 7.952, 13.896], [2.82, 10.203, 14.405], [4.691, 3.326, 15.388], [9.608, 6.783, 16.283], [7.739, 5.207, 15.365], [4.056, -0.122, 15.05], [1.692, 0.926, 12.709], [4.076, 0.749, 16.131], [3.271, 2.543, 12.925], [4.076, 6.788, 15.449], [2.606, 3.986, 14.569], [8.174, 1.106, 18.967], [7.033, 10.265, 15.263], [5.101, 9.573, 14.764], [6.772, 3.259, 14.555], [1.63, 0.067, 16.331], [0.464, 8.976, 15.244], [3.594, 6.02, 14.474]]}, "notes_on_the_results": {"known_limit": "Where our DFT code holds a lanthanide's 4f shell in the core, it uses pslibrary's PAW files with an added f projector. That projector was set by agreement with VASP, so a repeat in VASP isn't wholly independent. "}, "run_times": ["melt and quench of 2 cells with the learned potential PET-MAD, 64 runs (164 atoms): 3,274 to 5,510 s each on 4 vCPUs (AMD EPYC).", "r²SCAN relaxation in our DFT code, 128 runs (164 atoms): 138 to 979 s each on 16 vCPUs (AMD EPYC, Intel Xeon).", "HSE06 single point in our DFT code, 4 runs (164 atoms): 504 to 807 s each on 16 vCPUs (AMD EPYC)."]}